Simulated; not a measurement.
{"formula": "Sc2AlF9", "space_group": "P-3m1", "property": "electric field gradients and quadrupole couplings", "method": {"name": "r²SCAN", "program": "dft", "known_error": "In our tests on 74 crystals, 83 quadrupole couplings of various elements lay typically 10% from the measured ones, and within 25% four times in five, though small ones can be far off."}, "notes": ["The gradients are for atoms at rest. Vzz is the tensor's principal value of largest size. A coupling is the size of eQVzz/h, for the isotope's tabulated quadrupole moment Q (Stone, IAEA, INDC(NDS)-0833, 2021). A site's number counts its element's sites in the structure's order.", "The remaining notes are on the crystal's structure and ground state.", "The gap of a halide in r²SCAN is typically 25 to 35% too narrow, by our tests."], "values": {"sites": {"Sc": {"Vzz_1e21_V_per_m2": -0.32, "asymmetry": 0.0, "isotope": "45Sc", "quadrupole_coupling_size_MHz": 1.72, "highest_NQR_line_MHz": 0.369}, "Al": {"Vzz_1e21_V_per_m2": 0.122, "asymmetry": 0.0, "Vzz_axis": "along c", "isotope": "27Al", "quadrupole_coupling_size_MHz": 0.432, "highest_NQR_line_MHz": 0.13}, "F1": {"Vzz_1e21_V_per_m2": 6.16, "asymmetry": 0.01}, "F2": {"Vzz_1e21_V_per_m2": 9.23, "asymmetry": 0.0}}}, "structure": {"cell": {"a": 5.486, "c": 6.748}, "sites": [["Sc", "2d", "1/3", "2/3", 0.3188], ["Al", "1a", 0, 0, 0], ["F", "3f", 0.5, 0, 0.5], ["F", "6i", 0.1561, 0.8439, 0.1531]], "relaxed_in": "r²SCAN", "starting_structure": "a calculated one, made by putting other elements into a structure from the Materials Project or the Crystallography Open Database and relaxing it with the learned potential PET-OMat"}, "ground_state": {"method": "r²SCAN", "program": "dft", "energy_above_hull_meV_per_atom": 6, "magnetic_order": "none"}, "notes_on_the_results": {"notes": ["By Löwdin's projections, Al's p orbital along the axis of Vzz holds 0.35 electrons, and the two across it 0.35 each on average. These counts move charge from anions to cations, so they compare only between sites with like neighbours, and to about 0.03 electron. In our tests an imbalance of under 0.2 electron followed the gradient poorly."]}, "run_times": {"this_property": ["r²SCAN single point with electric field gradients (12 atoms, 288 k-points): 7 s on 4 vCPUs (AMD EPYC).", "r²SCAN single point (12 atoms, 288 k-points): 9 s on 4 vCPUs (AMD EPYC).", "Together these used 64 vCPU-seconds."]}}